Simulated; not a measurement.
{"series": "A molecule breaks one of a surface atom's bonds (the etchant: HX; the proton's relay: none; the surface: Si(100)-(2×1), with one X on each dimer atom; the site: 1; the bond: to *Si (a back bond); the atom's end groups: X; the atom's bonds to the solid: 3; the dopant: P)", "what_changes": "the halogen X", "about": "These values are gathered from the members' own records, and the series may have further members that aren't given here. A pair of members is compared in the methods that have both. The methods disagree on it if two put it in opposite orders, each by more than any stated margin, and it's otherwise too close to tell if one is within that margin. Signs are counted likewise. A percentage is null where the mean size is within the margin. Agreement between methods doesn't show that they're right.", "quantities": [{"quantity": "the adsorption energy, in eV", "methods_and_checks": ["Plane-wave PAW DFT on slabs in VASP 6.6.1, with no zero-point terms. A learned potential proposed the structures, r²SCAN+rVV10 converged them, and any other method is a single point on those. Where 17 saddles from the same search were set against experiments, mostly for small molecules on silicon and metals, r²SCAN+rVV10's energy from the gas was off by 0.38 eV on average (70% of their mean size), and too low in 16. Against seven measured activation energies of eliminations from silanes, halodisilanes and germanes in the gas, r²SCAN+rVV10 with zero-point terms was off by 0.18 eV on average (8%), and missed our mark on the changes between like reactions (0.28 eV off, or about 100% of their mean size). On those molecules ωB97M-V (7%) and CCSD(T) (5%) met our marks. The highest step of one atom's removal didn't predict the measured activation energies of eight whole etches of Si and SiO₂, and missed our mark. Three of those, all by halogens or their atoms, had a stage for which no path to a stable product was found, and the other five were off by 0.8 eV on average (about 80%). These checks, and any counts of repeated searches, are from calculations in our DFT code, another code. The quickest 26 of 28 steps that were searched afresh in both codes had the same sort of outcome, though in one a search found only a part of the path. Their r²SCAN+rVV10 barriers and other energies differed by a mean 0.018 eV (under 2%), and by at most 0.05 eV but for two reaction energies (0.13 and 0.28 eV), whose searches probably found different products. The other 2 weren't compared. RPBE has no dispersion term, so can put a state that dispersion binds, as it does a large adsorbed molecule, far too high. The methods' agreement is therefore also counted without it."], "members": [{"member": "F", "note": "Its own record lists a doubt.", "r²SCAN+rVV10": -0.46, "HSE06-D3(BJ)": -0.35, "rev-vdW-DF2": -0.38, "RPBE": -0.01}, {"member": "Cl", "note": "Its own record lists a doubt.", "r²SCAN+rVV10": -0.13, "HSE06-D3(BJ)": -0.13, "rev-vdW-DF2": -0.11, "RPBE": 0.06}], "agreement": {"margin": 0.03, "all methods but RPBE": {"on_each_member's_sign": {"agree": 2, "disagree": 0}, "on_each_pair's_order": {"agree": 1, "disagree": 0}}, "all methods": {"on_each_member's_sign": {"agree": 0, "disagree": 1, "too_close_to_tell": 1}, "on_each_pair's_order": {"agree": 1, "disagree": 0}}, "HSE06-D3(BJ) against r²SCAN+rVV10": {"on_each_member's_sign": {"agree": 2, "disagree": 0}, "on_each_pair's_order": {"agree": 1, "disagree": 0}, "mean_difference": 0.055, "mean_absolute_difference_as_percent_of_the_mean_size": 18.6, "mean_absolute_difference_in_changes_between_members_as_percent_of_their_mean_size": 33.3}, "rev-vdW-DF2 against r²SCAN+rVV10": {"on_each_member's_sign": {"agree": 2, "disagree": 0}, "on_each_pair's_order": {"agree": 1, "disagree": 0}, "mean_difference": 0.05, "mean_absolute_difference_as_percent_of_the_mean_size": 16.9, "mean_absolute_difference_in_changes_between_members_as_percent_of_their_mean_size": 18.2}, "RPBE against r²SCAN+rVV10": {"on_each_member's_sign": {"agree": 0, "disagree": 1, "too_close_to_tell": 1}, "on_each_pair's_order": {"agree": 1, "disagree": 0}, "mean_difference": 0.32, "mean_absolute_difference_as_percent_of_the_mean_size": 108.5, "mean_absolute_difference_in_changes_between_members_as_percent_of_their_mean_size": 78.8}}}]}